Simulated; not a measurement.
{"material": "amorphous Zr₆₅Al₃₅ oxynitride with 40% N", "family": "amorphous high-κ oxides", "design": {"base": "Zr", "second": "Al", "second_percent": 35, "third": null, "third_percent": 0, "fourth": null, "fourth_percent": 0, "nitrogen": 40}, "nominal_atomic_percent": {"Al": 13.88, "N": 24.13, "O": 36.2, "Zr": 25.79}, "method": "The learned potential PET-MAD-S 1.6 cooled 6 melts of about 98 atoms (starting temperature 3600 to 4300 K) at 79 to 94 K/ps, with its pressure corrected to DFT's, to 45% of their starting temperature, and then to 300 K in a few ps. r²SCAN+rVV10 then relaxed each glass's atoms and volume at 0 K. Springs kept the hot anions from pairing. So fast a quench leaves more disorder than a real glass has, and the composition may really crystallise or unmix. VASP then calculated the cells in r²SCAN+rVV10 at one k-point, without spin. A cell counts as relaxed if no force is over 0.15 eV/Å. A learned potential proposes how the ions follow a strain or a field, and directions in which it slides are pinned. That can leave one cell's modulus a fifth too high. The moduli are Voigt's averages, an upper bound. Neighbours are counted within 1.32 times the cation's usual distance to its three nearest anions, and their means are over the cations. The mean bond length averages each kind of bond's median. The formation energy is from the elements' crystals and molecules, whose runs had their own cutoff and k-meshes, with no correction. The electrons' responses are plain r²SCAN's. The spectrum is of independent electrons on a finer mesh, with the empty bands raised by HSE06's shift. Tauc's line is fitted where α is 30,000 to 200,000 per cm, and no gap is given where it ends well below the cells' lowest transitions. The index is at 633 nm, from ε∞ in a finite field, with that spectrum's dispersion.", "check_against_measurements": {"summary": "Against measurements on dense films and bulk glasses of oxides and oxynitrides, this method's mean error, and its root-mean-square error in a change, were: density 1% low and 5% (45 cases); Young's modulus 18% low and 21% (29 cases); index 1% high and 3% (34 cases); dielectric constant κ 3% low and 37% (76 cases); Tauc gap 13% low and 23% (31 cases, and 1 with no value). Over amorphous materials of all sorts, they were 1% high and 2% for 50 bond lengths, and 1% high and 13% for 53 coordination numbers. No formation energy or thermal conductivity was compared.", "properties": {"density": {"bar": "met", "least_change_taken_as_resolved": "12%"}, "Young's modulus": {"bar": "missed, with an error in a change of 21% (23% among films), against a bar of 11% and 64% for predicting no change", "least_change_taken_as_resolved": "26%"}, "refractive index": {"bar": "missed, with an error in a change of 4.1% among films, against a bar of 3.5% and 19% for predicting no change", "least_change_taken_as_resolved": "7%"}, "dielectric constant κ": {"bar": "missed, with an error in a change of 37% (45% among films), against a bar of 15% and 90% for predicting no change", "least_change_taken_as_resolved": "57%"}, "Tauc gap": {"bar": "missed, with an error in a change of 23%, against a bar of 9% and 39% for predicting no change", "least_change_taken_as_resolved": "26%"}, "mean bond length": {"bar": "missed, with an error in a change of 2.7% among films, against a bar of 2% and 22% for predicting no change", "least_change_taken_as_resolved": "4%"}, "mean coordination number": {"bar": "missed, with an error in a change of 13% (15% among films), against a bar of 10% and 69% for predicting no change", "least_change_taken_as_resolved": "17%"}}}, "known_limit": "In the comparison with measurements, five of nine films with much La or Zr had a calculated κ of 1.6 to 1.8 times the measured one, though two of LaLuO₃ had a third too little. So a rise in κ that comes from adding either may not be real.", "density_g_per_cm3": {"mean": 4.837, "standard_error": 0.029, "cells": 6}, "youngs_modulus_gpa": {"mean": 149.416, "standard_error": 5.016, "cells": 6}, "refractive_index": {"mean": 2.327, "standard_error": 0.009, "cells": 4}, "static_dielectric_constant": {"mean": 23.335, "standard_error": 2.728, "cells": 4}, "tauc_gap_ev": {"mean": 3.549, "standard_error": 0.061, "cells": 4}, "mean_coordination": {"mean": 5.372, "standard_error": 0.056, "cells": 6}, "mean_bond_length_angstrom": {"mean": 2.067, "standard_error": 0.004, "cells": 6}, "formation_energy_ev_per_atom": {"mean": -2.662, "standard_error": 0.007, "cells": 6}, "reuss_lower_bound_on_youngs_modulus_gpa": 136.928, "neighbours": {"Al": {"N": {"number": 1.976, "median_distance_angstrom": 1.873}, "O": {"number": 2.366, "median_distance_angstrom": 1.806}}, "N": {"Al": {"number": 1.141, "median_distance_angstrom": 1.873}, "Zr": {"number": 2.775, "median_distance_angstrom": 2.164}}, "O": {"Al": {"number": 0.907, "median_distance_angstrom": 1.806}, "Zr": {"number": 2.369, "median_distance_angstrom": 2.152}}, "Zr": {"N": {"number": 2.592, "median_distance_angstrom": 2.164}, "O": {"number": 3.336, "median_distance_angstrom": 2.152}}}, "spectrum": {"note": "Near and below the gap it includes the defect states that so fast a quench leaves.", "photon_energy_ev": [2.5, 3.0, 3.5, 4.0, 4.5, 5.0, 5.5, 6.0, 6.5], "epsilon_2": [0.0, 0.0, 0.01, 0.453, 1.663, 3.254, 4.433, 5.161, 5.542]}, "notes_on_the_results": {"remarks": ["HSE06's highest filled and lowest empty levels at Γ, which may be a defect's, lie 3.71, 3.53, 3.76, 3.89 eV apart in the cells. It puts the six levels on each side of the gap 0.87 eV further apart, on average, than r²SCAN does.", "Tauc's line is fitted to the cells' mean r²SCAN spectrum of independent electrons, raised by that much, where α is 30,000 to 200,000 cm⁻¹. α first reaches 10,000 cm⁻¹ at 3.80 eV and 100,000 cm⁻¹ at 4.40 eV.", "The cells' own indices are 2.317, 2.354, 2.327, 2.312, and those cells' mean density is 4.843 g/cm³."]}, "run_times": ["melt and quench on the learned potential PET-MAD-S 1.6 (with VASP's single points, to correct its pressure), 6 runs (96 to 101 atoms): 6,327 to 14,544 s each on 4 vCPUs (AMD EPYC).", "r²SCAN+rVV10 relaxation in VASP, 6 runs (96 to 101 atoms): 320 to 496 s each on 16 vCPUs (AMD EPYC, Intel Xeon).", "r²SCAN response to a field in VASP, 4 runs (98 to 101 atoms): 1,684 to 3,033 s each on 16 vCPUs (AMD EPYC).", "r²SCAN+rVV10 force constants in VASP, 4 runs (98 to 101 atoms): 504 to 937 s each on 16 vCPUs (AMD EPYC).", "r²SCAN+rVV10 elastic constants in VASP, 6 runs (96 to 101 atoms): 795 to 1,152 s each on 16 vCPUs (AMD EPYC).", "HSE06 levels in VASP, 4 runs (98 to 101 atoms): 266 to 439 s each on 16 vCPUs (AMD EPYC).", "r²SCAN optical spectrum in VASP, 4 runs (98 to 101 atoms): 682 to 1,261 s each on 16 vCPUs (AMD EPYC)."]}